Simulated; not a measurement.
{"formula": "MnIn2SnBr6", "space_group": "P2_1/c", "property": "Bader charges", "method": {"name": "r²SCAN+U+rVV10 (U = 1.7 eV on Mn), with Bader's analysis of the density", "program": "our DFT code", "known_error": "In our tests on over 100 crystals, our DFT code's and VASP's mean charges of an element differed by 0.01 e in the median, and by about 0.3 e at most, in perchlorates, where our DFT code's match a calculation with all the electrons."}, "notes": ["A Bader charge is not an oxidation state: in a salt it's usually smaller, and in an alloy it also counts how the atoms share the space.", "Our own script averages the atoms' charges, and gives any maximum of the density on a bond between two like atoms of a non-metal or metalloid to those atoms.", "The values leave out spin–orbit coupling.", "The remaining notes are on the crystal's structure and ground state.", "In our tests on five chlorides and bromides, the gap in r²SCAN with a U was up to 1.5 eV too narrow.", "r²SCAN+U+rVV10 can choose the wrong magnetic order, or give one to a crystal that really has none."], "values": {"mean_charges_e": {"Mn": 1.36, "In": 0.75, "Sn": 1.21, "Br": -0.68}, "mean_basin_volumes_Å3": {"Mn": 12.4, "In": 29.7, "Sn": 23.0, "Br": 35.9}}, "structure": {"cell": {"a": 7.178, "b": 7.99, "c": 12.886, "beta": 122.92}, "sites": [["Mn", "2a", 0, 0, 0], ["In", "4e", 0.2886, 0.0917, 0.7511], ["Sn", "2d", 0.5, 0, 0.5], ["Br", "4e", 0.1296, 0.0215, 0.2387], ["Br", "4e", 0.2105, 0.7035, 0.0483], ["Br", "4e", 0.3596, 0.1723, 0.0443]], "relaxed_in": "r²SCAN+U+rVV10 (U = 1.7 eV on Mn)", "starting_structure": "a calculated one from the Alexandria database"}, "ground_state": {"method": "r²SCAN+U+rVV10", "program": "our DFT code", "energy_above_hull_meV_per_atom": 42, "magnetic_order": "antiferromagnetic"}, "run_times": {"this_property": ["Our DFT code, r²SCAN+U+rVV10 single point with Bader charges (40 atoms, 36 k-points, spin-polarised): 2.3 min on 16 vCPUs (AMD EPYC)."]}}